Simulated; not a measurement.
{"formula": "CuAlO2", "space_group": "R-3m", "property": "point defect", "of": {"defect": "Al on Cu's site"}, "method": {"name": "r²SCAN supercell at one k-point, searched from several starting structures in PBEsol, corrected for its size, and set against HSE06's band edges", "program": "VASP 6.6.1, with our DFT code for the band edges and the permittivity, and pydefect 0.10.1 for the correction", "known_error": "This sort of defect wasn't checked systematically, but donors' levels deeper than 0.1 eV were 0.4 eV from measured ones on average, and anion vacancies' 0.6 eV; formation energies were 0.5 eV off for Schottky and Frenkel pairs, nearly all in halides, and a like calculation of neutral oxygen vacancies was 0.8 eV off."}, "notes": ["Charges from +2 to −2 were calculated, in a supercell of 80 atoms whose images lie 9.9 Å apart. There, at one mean-value k-point, away from Γ, VASP relaxed twelve defect structures with PBEsol, and then, with r²SCAN, the best at each charge that the defect held. A relaxation stops, often at its first step in the second functional, once it is predicted to gain under 4 meV more in the first or 8 meV in the second, and that gain is counted. One that runs out of steps may have up to 50 meV left. The size correction (after Kumagai and Oba) uses a static permittivity of 6.7 to 10.2 by axis.", "O₂ is taken as no richer than at 1000 K and 1 bar, and all else is at 0 K.", "The remaining notes are on the crystal's structure and ground state.", "r²SCAN puts Cu's and Ag's filled d levels too high, so such a compound's gap is typically 0.8 to 1.5 eV too narrow, and can close."], "caution": "Some of these results are doubtful; see the notes after them.", "values": {"host_band_gap_eV": 3.48, "stable_charges": [2, 1, 0, -1], "transition_levels": [{"charges": "+2/+1", "above_valence_band_eV": 1.06, "below_conduction_band_eV": 2.42}, {"charges": "+1/0", "above_valence_band_eV": 1.82, "below_conduction_band_eV": 1.66}, {"charges": "0/-1", "above_valence_band_eV": 3.06, "below_conduction_band_eV": 0.42}], "formation_energy_with_fermi_level_at_valence_band_top_eV": {"+2": 2.6, "+1": 3.67, "0": 5.49, "-1": 8.55, "-2": 12.12}, "formation_energy_with_fermi_level_in_mid_gap_eV": 5.41, "growth_for_these_energies": {"favours_the_defect": "most", "chemical_potentials_from_elements_at_0_K_eV": {"Al": -5.64, "Cu": 0.0}, "in_equilibrium_with": ["elemental Cu", "solid Al₂O₃ from the Materials Project"]}, "opposite_growth": {"chemical_potentials_from_elements_at_0_K_eV": {"Al": -6.07, "Cu": 0.0}, "in_equilibrium_with": ["solid CuO from the Materials Project"], "adds_to_formation_energy_eV": 0.43}, "unpaired_electrons": {"+2": 0, "+1": 1, "0": 0, "-1": 1}, "capture_of_a_carrier": {"charge_before": 0, "captures": "hole", "zero_phonon_line_eV": 1.82, "relaxation_energy_eV": 0.33, "mean_phonon_energy_meV": 71, "huang_rhys_factor": 4.6, "classical_barrier_to_nonradiative_capture_eV": 1.72, "emission_peak_if_radiative_eV": 1.5, "emission_width_at_300_K_eV": 0.38}}, "structure": {"cell": {"a": 2.845, "c": 16.943}, "sites": [["Cu", "3a", 0, 0, 0], ["Al", "3b", 0, 0, 0.5], ["O", "6c", 0, 0, 0.1098]], "relaxed_in": "r²SCAN", "starting_structure": "a calculated one from the Materials Project"}, "ground_state": {"method": "r²SCAN", "program": "our DFT code", "energy_above_hull_meV_per_atom": 0, "magnetic_order": "none"}, "notes_on_the_results": {"notes": ["Aligned by the mean electrostatic potential, HSE06's valence-band top lies 0.87 eV below r²SCAN's, and its conduction-band bottom 0.35 eV above r²SCAN's, whose gap is 2.26 eV with the supercell's settings. Unless it is said below, a deep level stays put while those edges move, so its depth changes by that edge's shift.", "At a charge of +2, it has 2 O at 1.77 Å, where Cu had 2 O at 1.86 Å. At a charge of +1, with one unpaired electron and 70% of the atoms' spin on one Al, five Cu and two O, it has 2 O at 1.84 Å, where Cu had 2 O at 1.86 Å. At a charge of 0, it has 2 O at 1.91 Å, where Cu had 2 O at 1.86 Å. At a charge of −1, with one unpaired electron and 72% of the atoms' spin on four Cu and one Al, it has 2 O at 1.94 Å, where Cu had 2 O at 1.86 Å.", "At a charge of 0 the defect can capture a hole from the valence-band top, which frees 1.82 eV. The atoms then move, by 1.2 amu^½ Å in mass-weighted distance, and give 0.33 eV to phonons, so the emission peaks at 1.50 eV. Of that relaxation, 0.16 eV is the correction for the cell's size, mostly for the ions' polarisation beyond it. The motion and its forces are only those within the cell. By the forces that set off that motion, the phonons' mean energy is 71 meV, and so the Huang–Rhys factor is 4.6. That makes the band 0.36 eV wide at half its height in the cold, and 0.38 eV at 300 K. The two states' parabolas cross 1.7 eV up, which is the classical barrier to capture without light. Any error in HSE06's gap passes into these energies. Stiff modes rule the phonons' mean energy, so the Huang–Rhys factor is a lower bound. In our tests in GaN, this method's emission peaks were 0.15 to 0.9 eV too low.", "Only the nearest neighbours are listed, so longer bonds may be left out. HSE06 often makes so wide a gap too narrow, by a few tenths of an eV or, in the widest, by over 2 eV, so levels may lie further from one edge or both than is given, and one just inside the true gap may be missed. The edges' error also passes into the formation energies of charged states, and of those with a shallow or localised carrier."]}, "run_times": {"this_property": ["Our DFT code, r²SCAN single point (4 atoms, 256 k-points): 4 s on 4 vCPUs (Intel Xeon).", "Our DFT code, HSE06 single point with band energies (4 atoms, 256 k-points, bands at 5 k-points): 23 s on 16 vCPUs (AMD EPYC).", "Our DFT code, r²SCAN single point with band energies (4 atoms, 500 k-points, bands at 4 k-points): 5 s on 4 vCPUs (AMD EPYC).", "Our DFT code, r²SCAN DFPT Γ-point phonons, permittivity and Born charges with their ground state (4 atoms, 400 k-points, further k-points of its own for the field's response): 13 s on 4 vCPUs (AMD EPYC).", "pydefect, finite-size charge corrections, 15 runs: 2 to 3 s each on 4 vCPUs, summing to 33 s.", "Its runs, timed or not, include those on the perfect crystal, and any on an element, but not those behind its hull of competing phases."]}}